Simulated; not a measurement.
{"formula": "BPO4", "space_group": "I-4", "property": "relaxed structure and ground state", "method": {"name": "r²SCAN+D4", "program": "dft", "in_general": "The crystal is relaxed with density functional theory in a plane-wave PAW code, using r²SCAN+D4, with spin. That is r²SCAN, a meta-GGA functional, with the D4 correction for dispersion forces. DFT starts from a learned potential's guess (PET-MAD or PET-OMat) where that lies near the starting structure, and from the starting structure too where the guess goes far. A few collinear magnetic orders are tried wherever a moment survives, and the relaxation keeps the starting symmetry unless such an order lowers it. All this is at 0 K, for perfectly ordered crystals, without zero-point energy, spin–orbit coupling or a Hubbard U. D4 adds an attraction between pairs of atoms, whose strength goes by their elements, their numbers of neighbours and their estimated charges, and a term for triples. For many elements the pairs' strength can change abruptly with the number of neighbours, which put steps of up to 40 meV per atom in the energies of their measured crystals as we scaled the cells. Such steps turned up with Be, Na, Mg, K, Ca, Cr, Mn, Fe, Co, Ni, Rb, Sr, Tc, Ru, Pd, In, Sn, Cs, Ba, Eu, Re, Os, Tl and Pb, though seldom with some of them. Smaller ones, of up to about 7 meV per atom, also turned up with some of the other elements, most often Mo and W."}, "values": {"volume_Å3_per_atom": 10.35, "density_g_per_cm3": 2.83, "formation_energy_eV_per_atom": -2.507, "band_gap_eV": 8.33, "least_direct_gap_eV": 8.58, "magnetic_order": "none"}, "structure": {"cell": {"a": 4.32, "c": 6.654}, "sites": [["B", "2a", 0, 0, 0], ["P", "2c", 0, 0.5, 0.25], ["O", "8g", 0.1426, 0.2412, 0.1231]], "relaxed_in": "r²SCAN+D4", "starting_structure": "a measured one from the Crystallography Open Database", "before_relaxation": {"space_group": "I-4", "cell": {"a": 4.332, "c": 6.64}, "sites": [["B", "2a", 0, 0, 0], ["P", "2c", 0, 0.5, 0.25], ["O", "8g", 0.138, 0.24, 0.119]]}}, "measured": ["Measured at an unlisted temperature: a = 4.332 Å and c = 6.640 Å (Zeitschrift für Physikalische Chemie, Abteilung B: Chemie der Elementarprozesse, Aufbau der Materie 24, 215, 1934; COD 1010299). Cells that old were often given in kX units, and so may be 0.2% too short. The relaxed volume is 0.3% smaller. In the measured cell, the relaxed fractional coordinates put every atom within 0.04 Å of its measured place."], "notes_on_the_results": {"notes": ["Relaxed BPO₄: space group I-4, 6 atoms in the primitive cell, 10.35 Å³ per atom, 2.83 g/cm³", "Neighbours: B has 4 O at 1.46 Å. P has 4 O at 1.53 Å. O has 1 B at 1.46 Å and 1 P at 1.53 Å (B–O–P 131°).", "Formation energy: −2.507 eV per atom, from α-rhombohedral B (space group R-3m), black P (space group Cmce; measured enthalpies usually start from red P or else from white P, which lies higher) and O₂ molecules.", "Magnetism: no moments survive from a start with parallel spins.", "Band gap (r²SCAN+D4): 8.33 eV, indirect, from the zone-boundary point k = (0, 0, 1) to Γ. The least direct gap is 8.58 eV, at Γ. Here k is in the reciprocal axes of the conventional cell."]}, "run_times": {"this_calculation": ["r²SCAN+D4 single point, 2 runs (6 atoms): 4 s (576 k-points) and 12 s (144 k-points, spin-polarised) on 4 vCPUs (AMD EPYC).", "r²SCAN+D4 relaxation (6 atoms, 144 k-points, 6 steps): 14 s on 4 vCPUs (AMD EPYC).", "r²SCAN+D4 single point with band energies, 3 runs (6 atoms, 144 k-points): from 3 s (bands at 28 k-points) to 7 s (bands at 126 k-points) on 4 vCPUs (AMD EPYC), summing to 13 s.", "Together these used 2.9 vCPU-minutes."]}}